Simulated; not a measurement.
{"formula": "WB4", "space_group": "P6_3/mmc", "property": "cell", "units": {"volume": "Å³ per atom", "a": "Å", "c": "Å"}, "notes": ["A calculated cell leaves out zero-point and thermal expansion, unless its method names them.", "The starting structure is a calculated one from the Open Quantum Materials Database, with 10 atoms in the primitive cell.", "Two compounds called WB₄ have this group. This is the stoichiometric one, made under high pressure, and a model of the usual one, which is about WB₄.₂, is calculated apart.", "A method without structure_from relaxed the crystal itself. Its time sums all of its runs on this crystal, with any search of magnetic orders. A method with structure_from starts from that ground state, whose runs its time leaves out, and so does one with relaxed_again_from, which then relaxes the crystal by its own method. Runs on elements and free atoms, which many crystals share, are mostly left out too. Machines differ, so like runs' times can differ severalfold. K-points are counted before symmetry."], "calculated": {"the local density approximation": [{"method": "LDA", "program": "our DFT code", "values": {"volume": 8.02, "a": 2.916, "c": 10.885}, "vCPU_hours": 0.089, "longest_run": "Our DFT code, LDA single point with band energies (10 atoms, 784 k-points, bands at 216 k-points): 9 s on 4 vCPUs (AMD EPYC)"}], "GGAs": [{"method": "AM05", "program": "VASP 6.6.1", "values": {"volume": 8.14, "a": 2.93, "c": 10.948}}, {"method": "BLYP", "program": "our DFT code", "values": {"volume": 8.56, "a": 2.992, "c": 11.036}, "vCPU_hours": 0.058, "longest_run": "Our DFT code, BLYP relaxation (10 atoms, 676 k-points, 7 steps): 8 s on 4 vCPUs (AMD EPYC)"}, {"method": "PBE", "program": "our DFT code", "values": {"volume": 8.32, "a": 2.956, "c": 11}, "vCPU_hours": 0.059, "longest_run": "Our DFT code, PBE single point with band energies (10 atoms, 676 k-points, bands at 216 k-points): 8 s on 4 vCPUs (AMD EPYC)"}, {"method": "PBEsol", "program": "our DFT code", "values": {"volume": 8.17, "a": 2.936, "c": 10.952}, "vCPU_hours": 0.087, "longest_run": "Our DFT code, PBEsol single point with band energies (10 atoms, 676 k-points, bands at 216 k-points): 9 s on 4 vCPUs (AMD EPYC)"}, {"method": "revPBE", "program": "our DFT code", "values": {"volume": 8.41, "a": 2.968, "c": 11.032}, "vCPU_hours": 0.066, "longest_run": "Our DFT code, revPBE single point (10 atoms, 1,445 k-points): 11 s on 4 vCPUs (AMD EPYC)"}, {"method": "RPBE", "program": "our DFT code", "values": {"volume": 8.44, "a": 2.971, "c": 11.042}, "vCPU_hours": 0.063, "longest_run": "Our DFT code, RPBE relaxation (10 atoms, 676 k-points, 8 steps): 10 s on 4 vCPUs (AMD EPYC)"}, {"method": "PBEsol, at 300 K with vibrations, on the crystal relaxed again in that", "program": "Our DFT code; the learned potential PET-OMAD; the learned potential PET-MAD; the learned potential PET-OMat", "relaxed_again_from": "r²SCAN", "calculation": "quasi-harmonic phonons", "notes": ["Learned potentials only chose its wavevectors and screened its stability."], "values": {"volume": 8.26}, "details": {"volume": "and 8.17 without them"}, "vCPU_hours": 2.6, "longest_run": "Our DFT code, PBEsol single point (40 atoms, 96 k-points): 57 s on 16 vCPUs (Intel Xeon)"}], "GGAs with dispersion forces": [{"method": "BEEF-vdW", "program": "VASP 6.6.1", "values": {"volume": 8.33, "a": 2.956, "c": 11.01}}, {"method": "optB86b-vdW", "program": "VASP 6.6.1", "values": {"volume": 8.3, "a": 2.952, "c": 10.998}}, {"method": "optB88-vdW", "program": "VASP 6.6.1", "values": {"volume": 8.37, "a": 2.963, "c": 11.003}}, {"method": "PBE+D3", "program": "our DFT code", "values": {"volume": 8.13, "a": 2.929, "c": 10.946}, "vCPU_hours": 0.06, "longest_run": "Our DFT code, PBE+D3 relaxation (10 atoms, 676 k-points, 7 steps): 8 s on 4 vCPUs (AMD EPYC)"}, {"method": "rev-vdW-DF2", "program": "VASP 6.6.1", "values": {"volume": 8.28, "a": 2.95, "c": 10.992}}, {"method": "revPBE+D3", "program": "our DFT code", "values": {"volume": 8.04, "a": 2.915, "c": 10.926}, "vCPU_hours": 0.064, "longest_run": "Our DFT code, revPBE+D3 relaxation (10 atoms, 676 k-points, 7 steps): 9 s on 4 vCPUs (Intel Xeon)"}, {"method": "rVV10", "program": "VASP 6.6.1", "values": {"volume": 8.41, "a": 2.966, "c": 11.037}}, {"method": "vdW-DF-cx", "program": "VASP 6.6.1", "values": {"volume": 8.27, "a": 2.948, "c": 10.995}}, {"method": "vdW-DF2", "program": "VASP 6.6.1", "values": {"volume": 8.62, "a": 2.998, "c": 11.082}}, {"method": "vdW-DF3-opt2", "program": "VASP 6.6.1", "values": {"volume": 8.26, "a": 2.947, "c": 10.985}}], "meta-GGAs": [{"method": "LAK", "program": "VASP 6.6.1", "values": {"volume": 8.37, "a": 2.964, "c": 10.996}}, {"method": "MS2", "program": "VASP 6.6.1", "values": {"volume": 8.18, "a": 2.935, "c": 10.96}}, {"method": "revTPSS", "program": "VASP 6.6.1", "values": {"volume": 8.16, "a": 2.93, "c": 10.97}}, {"method": "r²SCAN", "program": "our DFT code", "values": {"volume": 8.26, "a": 2.951, "c": 10.953}, "vCPU_hours": 0.077, "longest_run": "Our DFT code, r²SCAN relaxation (10 atoms, 676 k-points, 7 steps): 12 s on 4 vCPUs (AMD EPYC)"}, {"method": "r²SCAN", "program": "VASP 6.6.1", "values": {"volume": 8.26, "a": 2.95, "c": 10.952}}, {"method": "r²SCAN+D3", "program": "our DFT code", "values": {"volume": 8.17, "a": 2.938, "c": 10.929}, "vCPU_hours": 0.068, "longest_run": "Our DFT code, r²SCAN+D3 single point (10 atoms, 576 k-points, spin-polarised, light settings): 10 s on 4 vCPUs (AMD EPYC)"}, {"method": "r²SCAN+D4", "program": "our DFT code", "values": {"volume": 8.2, "a": 2.942, "c": 10.936}, "vCPU_hours": 0.071, "longest_run": "Our DFT code, r²SCAN+D4 single point with band energies (10 atoms, 676 k-points, bands at 216 k-points): 11 s on 4 vCPUs (AMD EPYC)"}, {"method": "r²SCAN+rVV10", "program": "our DFT code", "values": {"volume": 8.23, "a": 2.946, "c": 10.949}, "vCPU_hours": 0.1, "longest_run": "Our DFT code, r²SCAN+rVV10 single point (10 atoms, 1,445 k-points): 8 s on 4 vCPUs (AMD EPYC)"}, {"method": "SCAN", "program": "VASP 6.6.1", "values": {"volume": 8.18, "a": 2.939, "c": 10.926}}, {"method": "r²SCAN, at 300 K with vibrations", "program": "Our DFT code; the learned potential PET-OMAD; the learned potential PET-MAD; the learned potential PET-OMat", "structure_from": "r²SCAN", "calculation": "quasi-harmonic phonons", "notes": ["Learned potentials only chose its wavevectors and screened its stability."], "values": {"volume": 8.34}, "details": {"volume": "and 8.26 without them"}, "vCPU_hours": 3.5, "longest_run": "Our DFT code, r²SCAN single point (40 atoms, 96 k-points): 82 s on 16 vCPUs (Intel Xeon)"}], "hybrid functionals": [{"method": "B3LYP", "program": "our DFT code", "values": {"volume": 8.37, "a": 2.97, "c": 10.957}, "vCPU_hours": 1.7, "longest_run": "Our DFT code, B3LYP relaxation (10 atoms, 243 k-points, 6 steps): 3.0 min on 16 vCPUs (AMD EPYC)"}, {"method": "HSE06", "program": "our DFT code", "values": {"volume": 8.18, "a": 2.941, "c": 10.927}, "vCPU_hours": 1.2, "longest_run": "Our DFT code, HSE06 single point (10 atoms, 243 k-points, spin-polarised): 1.7 min on 16 vCPUs (AMD EPYC)"}, {"method": "HSE06+D3", "program": "our DFT code", "values": {"volume": 7.97, "a": 2.911, "c": 10.864}, "vCPU_hours": 0.96, "longest_run": "Our DFT code, HSE06+D3 relaxation (10 atoms, 243 k-points, 6 steps): 95 s on 16 vCPUs (AMD EPYC)"}, {"method": "HSEsol", "program": "our DFT code", "values": {"volume": 8.09, "a": 2.929, "c": 10.896}, "vCPU_hours": 1.3, "longest_run": "Our DFT code, HSEsol relaxation (10 atoms, 243 k-points, 5 steps): 2.6 min on 16 vCPUs (Intel Xeon)"}, {"method": "PBE0", "program": "our DFT code", "values": {"volume": 8.18, "a": 2.941, "c": 10.926}, "vCPU_hours": 1.4, "longest_run": "Our DFT code, PBE0 relaxation (10 atoms, 243 k-points, 8 steps): 1.9 min on 16 vCPUs (AMD EPYC)"}, {"method": "r²SCAN0", "program": "our DFT code", "values": {"volume": 8.15, "a": 2.938, "c": 10.9}, "vCPU_hours": 1.9, "longest_run": "Our DFT code, r²SCAN0 relaxation (10 atoms, 243 k-points, 9 steps): 2.8 min on 16 vCPUs (AMD EPYC)"}, {"method": "r²SCANh", "program": "our DFT code", "values": {"volume": 8.21, "a": 2.945, "c": 10.931}, "vCPU_hours": 1.4, "longest_run": "Our DFT code, r²SCANh relaxation (10 atoms, 243 k-points, 6 steps): 1.9 min on 16 vCPUs (AMD EPYC)"}]}, "without_a_value": [{"methods": ["PBE+U in our DFT code"], "why": "Our set-up doesn't run it: PBE+U's Hubbard U and elements' energies were fitted to oxides, and don't hold in an alloy."}, {"methods": ["OFR2 in VASP"], "why": "Our set-up doesn't run it."}, {"methods": ["AFQMC on the volume, on r²SCAN in our DFT code"], "why": "Our set-up doesn't run it: As it's set up here, AFQMC walks closed shells at one k-point, so it takes only an insulator without moments, and this crystal isn't one."}]}